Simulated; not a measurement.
{"formula": "Ba2YTaO6", "space_group": "Fm-3m", "property": "orbital make-up of the electronic states", "method": {"name": "r²SCAN, with Löwdin's projections of the states", "program": "our DFT code", "known_error": "In our tests on 61 crystals, our DFT code and VASP agreed within 0.05 eV on a centre and 1 point on a share nine times in ten, but another choice of orbitals often changes a share by 10 to 60% of itself, and typically moves a centre by 0.1 eV, or by 0.3 for an early metal's d and 0.7 for a metal's p."}, "notes": ["Our DFT code projects the states on free atoms' orbitals, made orthogonal by Löwdin's method, and our own script averages over energy, so counts and shares are approximate.", "A shell's centre is the mean energy of the middle 80% of its filled states, over all its element's atoms, and its marks are the means around their 10% and 90% points. Its count includes its share of the bonds, so a formally empty shell has one too.", "What a shell has below the lowest energy that is counted, as in the 2s bands of N, O and F, is left out, so its count can be short.", "Energies are from the valence-band top, and states are counted down to −12 eV, or −17 for Ba 5p. A shell may have gaps between its marks, so its centre is a mean and needn't be a level. Weight in a distant band can pull a mark far out, and the centre too.", "The shares of the highest filled and the lowest empty state are means over any states that are degenerate with them. Those within 0.3 eV can differ, since a flatter band nearby can outweigh that state.", "The rest of the states lies in shells that aren't named, such as most elements' outer s, or in no orbital, as between the atoms. Most metals' empty p shells aren't projected on, so their neighbours' counts and shares take in part of that weight.", "The empty d shell of Ba is projected on for the shares, and not for the counts.", "The d shells of Ba and Y are wide enough to take in part of the neighbours' states, so their weight in the filled states can be too high.", "These states are calculated without spin–orbit coupling, which would split Ba 5p and Ta 5d.", "The remaining notes are on the crystal's structure and ground state.", "In a wide-gap oxide of Ti, V, Nb, Ta, Mo or W, the gap in r²SCAN is typically 0 to 15% below the measured edge of absorption, by our tests."], "values": {"filled_shells": {"Ba 5p": {"electrons_per_atom": 5.9, "centre_eV": -10.81, "lower_mark_eV": -11.0, "upper_mark_eV": -10.2}, "Y 4d": {"electrons_per_atom": 1.3, "centre_eV": -2.4, "lower_mark_eV": -5.6, "upper_mark_eV": -1.0}, "Ta 5d": {"electrons_per_atom": 2.4, "centre_eV": -3.18, "lower_mark_eV": -3.9, "upper_mark_eV": -2.7}, "O 2p": {"electrons_per_atom": 5.1, "centre_eV": -1.7, "lower_mark_eV": -3.5, "upper_mark_eV": -0.4}}, "shares_within_0.3_eV_of_the_valence_band_top_percent": {"O 2p": 97, "Ba 5d": 2, "the rest": 1}, "shares_within_0.3_eV_of_the_conduction_band_bottom_percent": {"Ta 5d": 53, "Y 4d": 28, "Ba 5d": 11, "O 2p": 6, "the rest": 2}, "shares_of_the_highest_filled_state_percent": {"O 2p": 99, "the rest": 1}, "shares_of_the_lowest_empty_state_percent": {"Ta 5d": 47, "Y 4d": 32, "Ba 5d": 14, "O 2p": 5, "the rest": 1}}, "structure": {"cell": {"a": 8.458}, "sites": [["Ba", "8c", 0.25, 0.25, 0.25], ["Y", "4a", 0, 0, 0], ["Ta", "4b", 0.5, 0.5, 0.5], ["O", "24e", 0.2643, 0, 0]], "relaxed_in": "r²SCAN", "starting_structure": "a calculated one from the Materials Project"}, "ground_state": {"method": "r²SCAN", "program": "our DFT code", "energy_above_hull_meV_per_atom": 0, "magnetic_order": "none"}, "notes_on_the_results": {"notes": ["The highest energy at which Ba 5p holds most of the states is −10.57 eV, and the next band begins 6.55 eV above that."]}, "run_times": {"this_property": ["Our DFT code, r²SCAN single point with density of states, 2 runs (10 atoms, 5×5×5 k-mesh, 12×12×12 k-mesh for the density of states): 4 to 5 s each on 16 vCPUs (AMD EPYC).", "Of these, the runs added for the analysis of the shells used 80 vCPU-seconds.", "Of these, the runs added for the analysis of the band edges used 64 vCPU-seconds."]}}